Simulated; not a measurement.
{"material": "amorphous Si₄₀Se₅₂Te₈", "nominal_atomic_percent": {"Se": 52.0, "Si": 40.0, "Te": 8.0}, "how_its_cells_were_made": "A learned potential (a NEP) cooled 6 melts of about 100 atoms (starting temperature 1200 K) at 0.7 K/ps, under 0.3 GPa, and another, PET-MAD, annealed them. VASP, in r²SCAN+rVV10 without spin, then relaxed each glass's atoms and volume at 0 K. The melts were cooled under a load, which was chosen to bring six trial glasses near their measured densities. So fast a quench leaves more disorder than a real glass has, and the composition may really crystallise or unmix.", "cell": "Number 2 of 6. One cell's values scatter about the glass's.", "atoms_in_the_cell": {"Se": 52, "Si": 40, "Te": 8}, "structure": {"method": "A learned potential's quench, last relaxed in r²SCAN+rVV10 by our DFT code.", "cubic_cell_side_angstrom": 14.755, "positions_angstrom": {"Se": [[7.24, 1.11, 0.31], [9.06, 1.57, 3.64], [11.17, 3.21, 8.95], [13.5, 12.97, 11.15], [6.48, 12.16, 1.6], [3.89, 0.39, 1.47], [2.75, 5.49, 11.11], [8.09, 5.11, 11.22], [11.19, 10.28, 13.1], [5.34, 3.75, 13.25], [5.19, 2.84, 9.87], [12.31, 5.83, 11.54], [7.98, 9.01, 3.77], [14.68, 11.39, 4.56], [9.73, 4.3, 14.38], [8.32, 1.68, 11.75], [7.37, 10.63, 7.33], [14.54, 1.71, 0.41], [2.31, 1.94, 12.35], [10.14, 11.74, 9.76], [2.31, 3.82, 7.69], [13.66, 11.61, 7.86], [4.73, 8.68, 11.4], [11.57, 14.71, 8.72], [2.86, 13.62, 5.56], [7.53, 9.66, 14.02], [9.4, 8.17, 10.42], [1.44, 4.94, 1.81], [10.05, 11.61, 1.34], [14.13, 7.66, 0.42], [6.14, 2.82, 5.49], [1.99, 2.03, 4.33], [1.49, 8.53, 9.36], [8.12, 7.05, 6.68], [12.83, 9.05, 10.28], [1.31, 9.74, 12.61], [0.31, 1.02, 9.17], [14.47, 5.77, 8.9], [13.93, 0.11, 5.95], [3.99, 11.25, 8.51], [4.64, 10.47, 4.72], [8.35, 5.17, 3.41], [1.18, 13.01, 0.15], [5.21, 6.36, 4.36], [8.22, 12.92, 13.06], [11.43, 6.66, 7.76], [11.94, 3.51, 2.4], [5.08, 3.68, 2.02], [4.17, 8.89, 0.23], [12.96, 3.65, 6.03], [13.52, 6.74, 3.99], [11.56, 14.16, 13.72]], "Si": [[1.93, 8.13, 6.99], [0.55, 3.58, 3.44], [11.44, 7.27, 9.97], [6.73, 3.3, 11.48], [0.57, 2.45, 10.93], [8.58, 9.18, 5.99], [3.64, 9.17, 9.45], [4.48, 13.05, 2.15], [0.31, 0.45, 3.92], [13.29, 12.66, 5.85], [1.38, 4.31, 9.73], [5.19, 10.15, 6.91], [2.37, 12.11, 1.91], [6.23, 4.38, 3.83], [1.2, 5.75, 6.97], [6.52, 11.74, 14.09], [10.8, 9.91, 10.9], [3.56, 9.86, 13.0], [13.2, 0.32, 10.29], [12.54, 4.69, 7.95], [13.13, 2.09, 11.87], [5.8, 1.51, 2.02], [2.41, 9.8, 1.42], [9.23, 0.96, 1.42], [1.34, 13.04, 3.87], [9.5, 3.6, 12.22], [9.29, 11.13, 13.98], [10.57, 13.84, 1.04], [0.39, 6.9, 2.35], [6.86, 1.14, 4.09], [3.81, 3.49, 11.61], [11.56, 3.69, 11.15], [0.55, 9.59, 0.04], [10.86, 2.55, 0.64], [7.43, 6.93, 4.5], [13.72, 1.97, 2.56], [12.54, 1.47, 14.1], [12.2, 12.61, 9.31], [4.67, 12.79, 4.49], [14.57, 5.04, 5.12]], "Te": [[13.88, 11.56, 0.6], [1.98, 8.49, 3.46], [4.58, 7.7, 7.57], [4.34, 12.26, 12.95], [10.88, 12.32, 5.14], [12.2, 14.32, 2.84], [6.84, 13.73, 5.38], [10.95, 9.75, 6.4]]}}, "density": {"method": "The volume that VASP's r²SCAN+rVV10 gave after the learned potential's quench.", "known_error": "It was about 4% under the measured density in 32 chalcogenide glasses and films.", "g_per_cm3": 3.23}, "thermal_conductivity": {"method": "Calculated by the harmonic theory of Allen and Feldman, in r²SCAN+rVV10 without spin, by our plane-wave PAW DFT code. That relaxed the cell's atoms again at its volume, to 0.003 eV/Å, and found its force constants by perturbation theory, at 300 eV and Γ. They were interpolated to 4×4×4 wavevectors, with the long-ranged forces of the Born charges. A mode's diffusivity sums its couplings to the others by the heat flux, and we gave that sum's delta function a Gaussian's standard deviation of 0.52 meV, which is four spacings of the lower half of the modes. The modes have Bose–Einstein statistics, and the structure is frozen at every temperature. Anharmonicity, the long free paths of sound waves, any electrons' heat and a film's interfaces are left out.", "known_error": "It usually reads low, and it failed its check on changes. For about 35 chalcogenide glasses and films at room temperature, it gave a median of about 0.75 of the measured value, and 0.6 to 1.15 for eight in ten. Most bulk selenides read about 0.7, as did Ge₂Sb₂Te₅, the best-measured film, while one laboratory's films and two Te-rich glasses mostly read high. It followed the changes among bulk Ge–Ga–Se glasses, but among like tellurides it did worse than assuming none. Other temperatures are unchecked, and many such glasses soften or crystallise below 600 K.", "at_300_k_w_per_m_k": 0.18, "along_x_y_and_z_at_300_k_w_per_m_k": [0.183, 0.191, 0.165], "by_temperature_w_per_m_k": {"100 K": 0.143, "150 K": 0.159, "200 K": 0.169, "250 K": 0.176, "300 K": 0.18, "400 K": 0.184, "500 K": 0.187, "600 K": 0.188}}, "dielectric_response": {"method": "Perturbation theory in r²SCAN+rVV10 by our DFT code, on one shifted k-point, with the ions' part from the harmonic modes at Γ. One soft mode can dominate that part in a cell.", "known_error": "These weren't checked against measurements, and defect levels in a quenched cell's gap can inflate them. In 99 chalcogenide cells the electronic constant was a median 6% above that of a method in VASP, and the static one 9%.", "electronic_dielectric_constant": 5.36, "static_dielectric_constant": 8.24, "mean_born_charges_e": {"Se": -1.25, "Si": 1.76, "Te": -0.67}}, "run_times": ["r²SCAN+rVV10 relaxation, perturbation theory with a field and Allen–Feldman sums in our DFT code (100 atoms): 950 s on 16 vCPUs (AMD EPYC)."]}